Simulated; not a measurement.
{"formula": "Na2TaPN4", "space_group": "I-4", "property": "Bader charges", "method": {"name": "r²SCAN, with Bader's analysis of the density", "program": "our DFT code", "known_error": "In our tests on over 100 crystals, our DFT code's and VASP's mean charges of an element differed by 0.01 e in the median, and by about 0.3 e at most, in perchlorates, where our DFT code's match a calculation with all the electrons."}, "notes": ["A Bader charge is not an oxidation state: in a salt it's usually smaller, and in an alloy it also counts how the atoms share the space.", "Our own script averages the atoms' charges, and gives any maximum of the density on a bond between two like atoms of a non-metal or metalloid to those atoms.", "The values leave out spin–orbit coupling.", "The remaining notes are on the crystal's structure and ground state.", "The gap in r²SCAN is typically 20 to 30% too narrow, by our tests."], "values": {"mean_charges_e": {"Na": 0.86, "Ta": 2.52, "P": 3.58, "N": -1.96}, "mean_basin_volumes_Å3": {"Na": 9.2, "Ta": 12.3, "P": 3.6, "N": 18.4}}, "structure": {"cell": {"a": 5.195, "c": 8.01}, "sites": [["Na", "2a", 0, 0, 0], ["Na", "2c", 0, 0.5, 0.25], ["Ta", "2b", 0, 0, 0.5], ["P", "2d", 0, 0.5, 0.75], ["N", "8g", 0.1347, 0.2765, 0.634]], "relaxed_in": "r²SCAN", "starting_structure": "a calculated one from the Open Quantum Materials Database"}, "ground_state": {"method": "r²SCAN", "program": "our DFT code", "energy_above_hull_meV_per_atom": 35, "magnetic_order": "none"}, "run_times": {"this_property": ["Our DFT code, r²SCAN single point with Bader charges (8 atoms, 7×7×7 k-mesh): 10 s on 4 vCPUs (Intel Xeon)."]}}